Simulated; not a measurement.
{"material": "amorphous ZrSiO₄", "defect": "interstitial Na", "method": "These results are calculated by density functional theory, in the hybrid HSE06 unless a key names another functional. The film is modelled by 6 periodic cells, with no surface, which were chosen from 8 for a low energy, a wide gap and few dangling bonds. First the learned potential PET-MAD-S 1.6 quenched them from the melt at about 70 K/ps, with springs to keep hot anions from pairing. r²SCAN then aged each by keeping whichever of over 100 local disturbances lowered it, and r²SCAN+rVV10 relaxed it to zero stress. Plain r²SCAN then relaxed its atoms once more. Each site is a random hollow of a cell. The film only relaxes about the defect, and isn't melted or annealed with it, so an impurity that was there during growth may be bonded otherwise. The search can move the defect by a bond or more, and to another place at each charge. Our plane-wave PAW DFT code relaxed each charge at fixed volume and spin, first in r²SCAN (500 eV) from distorted starts and from the neighbouring charges' structures, and then in HSE06 (450 eV) from the best of those, at Γ. Spin–orbit coupling and zero-point motion are left out. Charged cells have Kumagai and Oba's correction, and vertical levels that of Gake et al., both in our own code, with the film's dielectric constants from perturbation theory in r²SCAN, at Γ in one to three of its cells.", "known_error": "In our tests, mostly on vacancies, H and main-group guests in oxides and nitrides, a site's thermodynamic level in HSE06 moved by 0.05 eV in VASP at the same structures (root mean square), by 0.2 in a cell four times as large, and by 0.2 with 60% more starts, which moved a mean of six sites by 0.1. Most hardly moved, and a few by 1 eV or more. Those starts moved HSE06's vertical levels by 0.4 eV, and formation energies in both HSE06 and r²SCAN by 0.2, apart from two sites in Si₃N₄. Where we compared them, HSE06's gaps of such cells lay from about 1.5 eV under measured ones (SiO₂ and AlN) to about 1 over (Nb₂O₅), so whether a level near an edge is in a real film's gap isn't settled.", "check_against_measurements": "In HSE06, eleven vertical levels in amorphous oxides were 0.9 eV from measured absorption, photoemission and detrapping energies (root mean square), which misses our bar of 0.6, though an absorption also has the attraction that these leave out. The error in a change was 1.2 eV, against 2.1 for predicting none. HSE06's thermodynamic levels in two silicate glasses failed against redox potentials in melts: under 80% of pairs were in order, and changes were worse than predicting none. A melt compensates each charge and these cells don't, and the errors follow the defect's charge, by about 1 eV for each unit.", "definitions": "A level is the Fermi level at which two relaxed charges are equal in energy, whatever barrier lies between them. A vertical level keeps the atoms of its first charge, and has no attraction between electron and hole. Each method's edges are its own highest filled and lowest empty levels of the same cell with nothing added. They can be tail states, and they and the film's own traps can lie on the miscoordinated atoms that a fast quench leaves. U is the level at which a charge gains an electron less that at which it loses one. It is given only at sites where every carrier is on or beside the defect, and the spin on the Na changes in both steps with no bond between anions made or broken, so its mean needn't be the difference of the mean levels. A carrier counts as spread if under about half of it lies in a sphere of 15 atoms' volume. So small a cell can't hold a shallow, hydrogen-like state. A state with no unpaired electron is spin-restricted. Each method has its own state of each charge, which is the lowest that it found, except that one with a spread carrier has to be 0.7 eV lower to count, and one with a carrier trapped elsewhere 0.5 eV. Charges that weren't tried can be lower, as the film itself can trap further carriers. A bond is any contact within 0.45 Å of the covalent radii's sum that no third atom bridges at over 80°. Formation energies have the Fermi level at the method's own valence edge, and exchange atoms with bcc Na. They leave out what the glass itself gained, where undoing the defect shows a gain. If the Na held all the change, its formal valence would be the charge. An atom's spin or share is that in its Voronoi cell.", "charges_tried": ["+1", "0"], "site": "6 of 6", "place_angstrom": [11.12, 1.59, 2.14], "the_host_cells_atoms_by_number_of_bonds_in_r2scan": {"O": {"2": 35, "3": 34, "4": 3}, "Si": {"4": 18}, "Zr": {"5": 2, "6": 10, "7": 6}}, "structure_before_relaxing_made_from_the_r2scan_host": {"lattice_angstrom": [[11.493, 0.127, -0.229], [0.129, 11.53, 0.532], [-0.223, 0.533, 11.874]], "positions_angstrom": {"O1": [0.69, 11.19, 5.48], "O2": [3.76, 3.92, 1.26], "O3": [10.2, 10.14, 3.83], "O4": [6.95, 8.45, 7.84], "O5": [6.27, 6.02, 8.61], "O6": [3.19, 11.39, 8.85], "O7": [3.93, 5.15, 7.48], "O8": [8.71, 8.94, 1.39], "O9": [8.44, 11.08, 5.5], "O10": [2.68, 10.1, 6.4], "O11": [10.08, 3.16, 7.82], "O12": [5.23, 7.72, 4.8], "O13": [10.98, 7.57, 9.25], "O14": [10.46, 5.07, 10.06], "O15": [11.54, 8.64, 5.4], "O16": [4.95, 1.86, 7.53], "O17": [3.82, 9.1, 10.24], "O18": [7.54, 11.36, 7.92], "O19": [10.24, 3.72, 0.63], "O20": [3.02, 7.05, 5.9], "O21": [3.48, 1.28, 5.2], "O22": [6.88, 4.84, 4.14], "O23": [6.75, 7.47, 2.42], "O24": [1.28, 9.05, 11.17], "O25": [6.57, 9.98, 9.75], "O26": [8.97, 4.36, 5.8], "O27": [11.13, 8.78, 13.45], "O28": [5.29, 3.03, 3.14], "O29": [2.55, 6.64, 0.9], "O30": [4.29, 5.33, 4.16], "O31": [8.18, 4.93, 10.75], "O32": [4.55, 6.66, 10.72], "O33": [1.39, 9.73, 3.57], "O34": [9.21, 3.63, 3.26], "O35": [4.28, 10.37, 4.34], "O36": [6.21, 10.03, 1.52], "O37": [0.1, 1.9, 9.8], "O38": [2.37, 0.59, 2.05], "O39": [9.17, 9.41, 8.63], "O40": [11.55, 9.71, 7.76], "O41": [2.96, 7.49, 3.36], "O42": [4.43, 7.83, 7.79], "O43": [8.82, 8.46, 5.57], "O44": [0.95, 11.07, 9.72], "O45": [5.23, 10.45, 7.42], "O46": [7.61, 9.39, 3.67], "O47": [5.19, 3.4, 5.66], "O48": [7.07, 6.38, 6.16], "O49": [8.57, 1.82, 6.14], "O50": [11.35, 6.31, 6.96], "O51": [7.18, 7.32, 10.57], "O52": [2.22, 6.84, 8.62], "O53": [2.78, 11.99, 0.08], "O54": [0.15, 0.36, 0.32], "O55": [9.56, 6.41, 0.81], "O56": [5.38, 3.83, 9.91], "O57": [4.55, 0.02, 10.54], "O58": [10.07, 11.45, 10.59], "O59": [1.4, 2.62, 0.62], "O60": [7.43, 3.57, 7.74], "O61": [6.29, 3.94, 0.83], "O62": [5.07, 1.53, 1.05], "O63": [3.18, 9.65, 1.08], "O64": [9.4, 2.46, 10.74], "O65": [1.08, 3.78, 8.33], "O66": [8.83, 6.71, 8.18], "O67": [0.55, 1.43, 7.18], "O68": [9.76, 8.74, 11.14], "O69": [8.99, 6.11, 3.79], "O70": [1.56, 5.66, 10.85], "O71": [0.67, 4.98, 2.42], "O72": [6.17, 1.0, 5.34], "Si73": [4.84, 1.78, 5.86], "Si74": [0.12, 2.5, 8.3], "Si75": [5.39, 4.18, 4.24], "Si76": [7.24, 8.97, 2.07], "Si77": [8.52, 4.61, 4.3], "Si78": [9.54, 4.05, 10.99], "Si79": [10.55, 1.3, 10.58], "Si80": [7.65, 9.83, 8.53], "Si81": [5.1, 3.08, 1.51], "Si82": [3.36, 6.64, 7.47], "Si83": [7.32, 6.81, 7.65], "Si84": [8.76, 3.23, 6.93], "Si85": [0.22, 9.81, 4.7], "Si86": [9.93, 8.02, 0.87], "Si87": [7.61, 0.58, 5.95], "Si88": [3.86, 6.85, 4.49], "Si89": [8.87, 9.81, 4.64], "Si90": [1.6, 1.04, 0.66], "Zr91": [2.65, 11.39, 4.5], "Zr92": [10.99, 9.79, 9.79], "Zr93": [1.9, 8.35, 1.93], "Zr94": [1.38, 11.11, 7.67], "Zr95": [9.2, 6.89, 10.25], "Zr96": [5.49, 4.02, 8.0], "Zr97": [1.93, 4.5, 0.93], "Zr98": [0.52, 5.55, 8.96], "Zr99": [2.58, 10.75, 10.82], "Zr100": [4.62, 11.22, 1.19], "Zr101": [10.51, 8.03, 7.04], "Zr102": [10.24, 4.96, 2.11], "Zr103": [5.49, 8.12, 9.6], "Zr104": [6.39, 4.79, -0.94], "Zr105": [2.58, 7.43, 10.82], "Zr106": [4.42, 9.31, 6.1], "Zr107": [7.33, 7.28, 4.37], "Zr108": [5.13, 11.56, 9.09], "Na109": [11.12, 1.59, 2.14]}}, "gap_in_hse06_ev": 5.68, "gap_in_r2scan_ev": 4.44, "levels": [{"charges": "+1/0", "above_valence_edge_in_hse06_ev": 4.89, "below_conduction_edge_in_hse06_ev": 0.79, "above_valence_edge_in_r2scan_ev": 4.01, "notes_on_hse06": ["Here a carrier lies mainly on the film's atoms beyond the defect's first neighbours at charge 0, in a trap that the film has anyway or that the defect made."]}], "states_in_hse06": [{"charge": "+1", "unpaired_electrons": 0, "lowest_of_the_charges_tried_at_fermi_levels": "below 4.89 eV", "formation_energy_in_r2scan_ev": -4.79, "correction_included_in_hse06_ev": 0.32, "bonds_of_the_added_Na": "O at 2.38, O at 2.42, O at 2.56 Å", "unpaired_electrons_tried_in_either_method": [0], "starts": {"HSE06": 1, "r²SCAN": 7}, "largest_force_ev_per_angstrom": 0.054, "relaxed_positions_of_atoms_that_moved_over_0.15_angstrom": {"O19": [10.1, 3.64, 0.72], "O38": [2.1, 0.72, 2.2], "O53": [2.69, 11.91, 0.2], "O54": [0.0, 0.5, 0.43], "Na109": [9.96, 1.64, 1.99]}}, {"charge": "0", "unpaired_electrons": 1, "carriers": "some trapped elsewhere in the film", "lowest_of_the_charges_tried_at_fermi_levels": "above 4.89 eV", "formation_energy_in_r2scan_ev": -0.79, "bonds_of_the_added_Na": "O at 2.35, O at 2.38, O at 2.67 Å", "atoms_with_most_spin": [{"atom": "Zr107", "spin": 0.54, "from_the_added_atom_angstrom": 6.7, "bonds": "O at 2.02, O at 2.06, O at 2.17, O at 2.28, O at 2.40, O at 2.42, O at 2.61 Å"}, {"atom": "Zr106", "spin": 0.14, "from_the_added_atom_angstrom": 7.6, "bonds": "O at 1.95, O at 1.96, O at 2.04, O at 2.14, O at 2.28 Å"}], "unpaired_electrons_tried_in_either_method": [1], "starts": {"HSE06": 2, "r²SCAN": 14}, "largest_force_ev_per_angstrom": 0.029, "relaxed_positions_of_atoms_that_moved_over_0.15_angstrom": {"O9": [8.53, 11.23, 5.31], "O12": [5.02, 7.62, 4.82], "O18": [7.64, 11.26, 7.79], "O19": [10.05, 3.66, 0.75], "O20": [2.85, 6.82, 5.94], "O38": [2.09, 0.73, 2.21], "O41": [2.78, 7.32, 3.41], "O43": [8.89, 8.57, 5.64], "O53": [2.66, 11.9, 0.21], "O54": [-0.02, 0.51, 0.43], "Si88": [3.69, 6.7, 4.54], "Zr107": [7.14, 7.4, 4.43], "Na109": [9.86, 1.7, 2.04]}}]}